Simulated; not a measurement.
{"formula": "SnP", "space_group": "I4mm", "property": "optical response and colour of a metal", "method": {"name": "r²SCAN", "program": "dft", "known_error": "In our tests on 21 metals, its reflectance near 633 nm missed the measured one by 4 percentage points in the median, but by 19 to 28 in copper, TiN and AuAl₂, and in an earlier test by 38 in VN."}, "notes": ["The spectrum is that of independent particles, without local fields or spin–orbit coupling. The free electrons' damping isn't calculated, but taken as 0.1 eV. The transitions between bands are smeared by 0.1 eV, and their lifetimes, which would smooth peaks and dips, are left out.", "A reflectance is a flat surface's at normal incidence, and the colour is that of its mirror reflection in daylight. They and ε are means over polarisations. The film is free-standing and has that mean ε, and the sunlight is AM1.5G. The sphere is far smaller than the wavelength, and a value for a range is a mean over photon energy. The dip is the lowest clear local minimum from 390 to 750 nm, and its place is only rough.", "The lowest plasmon is taken as the first energy at which ε₁ rises through zero with an ε₂ under 2, or under 5 if that zero is sharp. The strongest peak of energy loss can lie far higher.", "The remaining notes are on the crystal's structure and ground state.", "The measured crystal that matches it was made under high pressure, and may be only metastable at normal pressure.", "A real form can lie above another if it is made at high pressure or temperature. DFT can also misrank two forms, as r²SCAN puts rutile above anatase, and hcp Co above bcc."], "caution": "The crystal's structure or ground state is in some doubt; see the notes after the results.", "structure": {"cell": {"a": 3.835, "c": 6.092}, "sites": [["Sn", "2a", 0, 0, 0], ["P", "2a", 0, 0, 0.4282]], "relaxed_in": "r²SCAN", "starting_structure": "a measured one from the Crystallography Open Database"}, "values": {"unscreened_plasma_energy_of_free_electrons_eV": 7.39, "least_unscreened_plasma_energy_over_polarisations_eV": 2.86, "polarisation_of_plasmon_and_onset": "across c", "lowest_plasmon_eV": 1.72, "interband_onset_eV": 1.5, "width_of_clear_window_above_plasmon_eV": 0.0, "reflectance_percent": {"450 nm": 63, "550 nm": 51, "633 nm": 43, "650 nm": 41}, "permittivity_at_633_nm": {"ε1": 15, "ε2": 12}, "dip_in_reflectance": {"wavelength_nm": 700, "reflectance_percent": 32}, "interband_ε2": {"0.5 eV": 0.0, "0.75 eV": 0.0, "1 eV": 0.0, "1.25 eV": 0.18, "1.5 eV": 1.5, "2 eV": 13, "3 eV": 22, "5 eV": 10}, "colour_CIELAB": {"L*": 77, "a*": -2, "b*": -11, "C*": 11}, "sunlight_absorbed_by_an_opaque_piece_percent": 39, "daylight_through_a_10_nm_film_percent": 20, "width_of_hyperbolic_range_eV": 0.9, "absorption_of_a_small_sphere_in_water_um2_per_um3": {"400 to 700 nm": 7.6, "700 to 1350 nm": 5.9}, "mean_interband_ε2_from_800_to_2500_nm": 0.27}, "ground_state": {"method": "r²SCAN", "program": "dft", "energy_above_hull_meV_per_atom": 41, "magnetic_order": "none"}, "notes_on_the_results": {"notes": ["The free electrons' plasma energy is 7.39 eV (8.8 across c and 2.9 along c). The plasmon is given for light polarised across c, where the crystal conducts best. With the transitions between bands, the lowest plasmon lies at 1.72 eV, where that polarisation's ε₁ rises through zero and ε₂, with the free electrons' part, is 4.8. With such a loss a zero counts only if its width is under a fifth of its energy, and this one's is 0.17 eV, which depends on the assumed damping. By axis, the lowest plasmons are: 1.72 eV across c and 0.69 eV along c.", "Up to 8 eV, the mean ε₂ of the transitions between bands has a local peak of 30 at 2.6 eV. For light polarised across c, the ε₂ of the transitions between bands first reaches 1 at 1.50 eV. It is over 1 at the plasmon, so no clear window, in which it would stay under 1, opens there.", "At 633 nm, depending on the polarisation, it reflects 43% across c and 45% along c, a contrast of 2 points.", "Between 0.5 and 5 eV, a small sphere of it in water absorbs with its most prominent peak at 1.65 eV, where its cross-section for each volume is 30 μm² per μm³ and ε is −3.9 + 4.0i for the polarisation that absorbs most. By 5 eV that cross-section has risen further, to 51. The sphere's plasmon needs ε₁ near −3.5 and a small ε₂.", "From 0.74 eV to 1.64 eV the crystal is hyperbolic: ε₁ is negative for one polarisation and positive for another, and in both larger in size than ε₂. The loss matters least at 1.12 eV, where ε is −44 + 5.5i across c and 13 + 0.63i along c. Its lower end is set by the positive ε₁, where ε is 2.0 + 2.1i along c. Its upper end is set by the negative ε₁, where ε is −3.9 + 4.0i across c.", "The remaining notes are on the crystal's structure and ground state.", "The crystal lies 41 meV per atom above another structure of this formula, one from our own calculations in space group P-3."]}, "run_times": {"this_property": ["r²SCAN single point with independent-particle optics (2 atoms, 11×11×11 k-mesh, 14 empty bands): 32 s on 4 vCPUs (Intel Xeon)."]}}